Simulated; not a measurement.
{"formula": "Cs4Mg3H10", "space_group": "Cmce", "property": "point defect", "of": {"defect": "Cu on Mg's site", "site": ["Mg", "4a", 0, 0, 0]}, "method": {"name": "r²SCAN supercell at one k-point, searched from several starting structures in PBEsol, corrected for its size, and set against HSE06's band edges", "program": "VASP 6.6.1, with our DFT code for the band edges and the permittivity, and pydefect 0.10.1 for the correction", "known_error": "Twenty-nine levels of Ti to Cu, nearly all in tetrahedral semiconductors, were 0.2 eV from measured ones on average, but both in gaps of over 3.5 eV were 0.8 too high; formation energies were 0.5 eV off for Schottky and Frenkel pairs, nearly all in halides, and a like calculation of neutral oxygen vacancies was 0.8 eV off."}, "notes": ["Where Cu has a partly filled d or f shell, its levels are less sure, since r²SCAN misplaces such a shell.", "The remaining notes are on the crystal's structure and ground state.", "The measured crystal that matches it was made under high pressure, and may be only metastable at normal pressure.", "The gap in r²SCAN is typically 20 to 30% too narrow, by our tests."], "caution": "Some of these results are doubtful; see the notes after them.", "values": {"host_band_gap_eV": 4.27, "stable_charges": [3, 2, 1, -1], "further_charges_may_be_stable": true, "transition_levels": [{"charges": "+3/+2", "above_valence_band_eV": 0.54, "below_conduction_band_eV": 3.73}, {"charges": "+2/+1", "above_valence_band_eV": 0.64, "below_conduction_band_eV": 3.63}, {"charges": "+1/-1", "above_valence_band_eV": 2.61, "below_conduction_band_eV": 1.66}], "formation_energy_with_fermi_level_at_valence_band_top_eV": {"+3": -1.56, "+2": -1.02, "+1": -0.38, "0": 2.24, "-1": 4.84}, "formation_energy_with_fermi_level_in_mid_gap_eV": 1.76, "growth_for_these_energies": {"chemical_potentials_from_elements_at_0_K_eV": {"Cu": -0.28, "Mg": 0.0}, "in_equilibrium_with": ["elemental Cs", "elemental Mg", "solid Mg₂Cu from the Materials Project"]}, "unpaired_electrons": {"+3": 0, "+2": 1, "+1": 0, "-1": 0}, "capture_of_a_carrier": {"charge_before": -1, "captures": "hole", "zero_phonon_line_eV": 2.6, "relaxation_energy_eV": 1.15, "mean_phonon_energy_meV": 77, "huang_rhys_factor": null, "classical_barrier_to_nonradiative_capture_eV": 0.46, "emission_peak_if_radiative_eV": 1.45, "emission_width_at_300_K_eV": 0.74}}, "structure": {"cell": {"a": 6.236, "b": 14.729, "c": 13.708}, "sites": [["Cs", "8f", 0, 0.0464, 0.3609], ["Cs", "8f", 0, 0.2459, 0.1056], ["Mg", "4a", 0, 0, 0], ["Mg", "8f", 0, 0.1168, 0.8441], ["H", "8e", 0.25, 0.3918, 0.25], ["H", "8f", 0, 0.0235, 0.1416], ["H", "8f", 0, 0.2553, 0.3535], ["H", "16g", 0.2056, 0.0945, 0.9603]], "relaxed_in": "r²SCAN", "starting_structure": "a measured one, of the deuterated compound, from the Crystallography Open Database"}, "ground_state": {"method": "r²SCAN", "program": "our DFT code", "energy_above_hull_meV_per_atom": 0, "magnetic_order": "none"}, "notes_on_the_results": {"notes": ["Charges from +3 to −3 were calculated, in a supercell of 102 atoms whose images lie 11.9 Å apart. There, at one mean-value k-point, away from Γ, VASP relaxed 25 defect structures with PBEsol, and then, with r²SCAN, the best at each charge that the defect held. A relaxation stops, often at its first step in the second functional, once it is predicted to gain under 4 meV more in the first or 8 meV in the second, and that gain is counted. One that runs out of steps may have up to 50 meV left. The size correction (after Kumagai and Oba) uses a static permittivity of 7.1 to 9.8 by axis. Of two sites it is on the one that is lowest at a charge of −1, by 0.06 eV in PBEsol. Its other charges were started only there, and on another site its levels may differ.", "Aligned by the mean electrostatic potential, HSE06's valence-band top lies 0.42 eV below r²SCAN's, and its conduction-band bottom 0.11 eV above r²SCAN's, whose gap is 3.75 eV with the supercell's settings. Unless it is said below, a deep level stays put while those edges move, so its depth changes by that edge's shift.", "The level (+1/−1) takes more than one electron at once, but there the charge 0 lies 0.01 eV higher, so near that a negative U isn't shown.", "At a charge of −1, it has 4 H at 1.65 to 1.71 Å, where Mg had 6 H at 1.97 Å (of which 2 H are now 2.86 to 2.93 Å away), and lies 0.6 Å off the site. At a charge of +1, it has 4 H at 1.58 to 1.69 Å, where Mg had 6 H at 1.97 Å (of which 2 H are now 2.41 to 3.13 Å away), and one H atom has moved 3.1 Å off its site, and two H have formed a bond of 0.77 Å. At a charge of +2, with one unpaired electron and 53% of the atoms' spin on one Cu, it has 5 H at 1.62 to 2.10 Å, where Mg had 6 H at 1.97 Å (of which 1 H is now 2.65 Å away), and 2 H atoms have moved 2.8 to 2.9 Å off their sites, and two H have formed a bond of 0.75 Å. At a charge of +3, it has 4 H at 1.50 Å, where Mg had 6 H at 1.97 Å (of which 2 H are now 2.18 to 2.71 Å away), and 2 H atoms have moved 2.8 Å off their sites, and two H have formed a bond of 0.75 Å.", "By these energies the crystal can't form from H₂ at 1000 K and 1 bar (−0.71 eV for H), so the growth that needs the least of that gas is taken, whether or not it is the best.", "At a charge of −1 the defect can capture a hole from the valence-band top, which frees 2.60 eV. The atoms then move, by 5.6 amu^½ Å in mass-weighted distance, and give 1.15 eV to phonons, so the emission peaks at 1.45 eV. Of that relaxation, 0.29 eV is the correction for the cell's size, mostly for the ions' polarisation beyond it. The motion and its forces are only those within the cell. By the forces that set off that motion, the phonons' mean energy is 77 meV, and so the Huang–Rhys factor is 15. That makes the band 0.70 eV wide at half its height in the cold, and 0.74 eV at 300 K. The two states' parabolas cross 0.46 eV up, which is the classical barrier to capture without light. Any error in HSE06's gap passes into these energies. This capture is at the level (0/−1), 2.60 eV above the valence-band top and 1.67 eV below the conduction-band bottom. That isn't among the levels above, since the state at a charge of 0 misses being stable by 0.01 eV where it comes nearest. In that state, with one unpaired electron and 59% of the atoms' spin on one Cu, it has 5 H at 1.64 to 1.79 Å, where Mg had 6 H at 1.97 Å (of which 1 H is now 2.62 Å away). Stiff modes rule the phonons' mean energy, and far softer ones the atoms' motion, so that Huang–Rhys factor can't be trusted. This isn't the light of a transition within Cu's own d or f shells, which wasn't calculated. The hole is taken from its band's edge, though by this method it first traps itself in this crystal, by 0.39 eV, which would lower the zero-phonon line by as much. In our tests in GaN, this method's emission peaks were 0.15 to 0.9 eV too low.", "With the Fermi level less than 0.52 eV above the valence-band top its energy is below zero, so it would form until it had pushed the Fermi level back.", "The size correction reaches 1.9 eV, so the energy at a charge of +3 is less sure. By this method, the last hole at a charge of +3 is bound hardly more deeply, if at all, than one that traps itself in the perfect crystal, which gains 0.39 eV with its self-interaction avoided. So it may belong or pass to the host, and that charge may not be stable. The charge +2 is stable by only 0.05 eV, which is within this method's error, so it may not be stable at all. No charge more positive than +3 was calculated, though it may reach one, so a level may be missing, and the formation energy too high. Each charge's spin was chosen at a k-point that splits degenerate levels, and in PBEsol unless another came close there, so a higher one may be the true one. Only the nearest neighbours are listed, so longer bonds may be left out. HSE06 often makes so wide a gap too narrow, by a few tenths of an eV or, in the widest, by over 2 eV, so levels may lie further from one edge or both than is given, and one just inside the true gap may be missed. The edges' error also passes into the formation energies of charged states, and of those with a shallow or localised carrier."]}, "run_times": {"this_property": ["Our DFT code, r²SCAN single point (34 atoms, 16 k-points): 19 s on 4 vCPUs (Intel Xeon).", "Our DFT code, HSE06 single point with band energies (34 atoms, 12 k-points, bands at 2 k-points): 2.5 min on 16 vCPUs (AMD EPYC).", "Our DFT code, r²SCAN single point with band energies (34 atoms, 40 k-points, bands at 4 k-points): 7 s on 16 vCPUs (AMD EPYC).", "Our DFT code, r²SCAN DFPT Γ-point phonons, permittivity and Born charges with their ground state (34 atoms, 16 k-points, further k-points of its own for the field's response): 74 s on 16 vCPUs (AMD EPYC).", "pydefect, finite-size charge corrections, 26 runs: 2 to 4 s each on 4 vCPUs (AMD EPYC), summing to 63 s.", "Its runs, timed or not, include those on the perfect crystal, and any on an element, but not those behind its hull of competing phases."]}}